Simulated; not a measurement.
{"formula": "CsTmCdTe3", "space_group": "Cmcm", "property": "the band gap in LAK, TASK, mTASK or HLE17, semilocal stand-ins for a hybrid", "method": {"name": "a meta-GGA made for gaps, starting from the crystal as relaxed in r²SCAN+rVV10", "program": "VASP 6.6.1", "settings": {"functional": "TASK"}, "run_in": "TASK", "in_general": "Each meta-GGA is self-consistent on the ground state's structure and magnetic order, without spin–orbit coupling. Against measured gaps, our mean signed errors for s–p semiconductors and for insulators over 4.5 eV were: TASK +0.1 and −0.5 eV, mTASK +0.4 and +0.5, LAK −0.2 and −2.4, HLE17 −0.3 and −1.7, and r²SCAN −0.6 and −2.5. All were low for oxides with empty d shells, and TASK averaged −0.7 in oxides and fluorides. VASP gives the levels, and our own scripts find the band edges. Any check in GPAW calls Libxc through a wrapper of our own for LAK and HLE17, and makes some of its PAW files afresh.", "caveats": ["Our PAW files hold the 4f electrons of Tm in the core, as those of a trivalent ion, so its 4f moments and levels are left out unless a method treats that shell by name."]}, "values": {"band_gap_in_TASK_in_eV": 2.71, "excess_of_the_least_direct_gap_over_the_band_gap_in_TASK_in_eV": 0}, "structure": {"cell": {"a": 4.453, "b": 16.736, "c": 11.683}, "sites": [["Cs", "4c", 0, 0.2509, 0.25], ["Tm", "4a", 0, 0, 0], ["Cd", "4c", 0, 0.5418, 0.25], ["Te", "4c", 0, 0.9363, 0.25], ["Te", "8f", 0, 0.3766, 0.5427]], "relaxed_in": "r²SCAN+rVV10", "starting_structure": "a measured one from the Crystallography Open Database"}, "notes_on_the_results": {"notes": ["Band gap in TASK, by VASP, on the structure that r²SCAN+rVV10 gave: 2.71 eV, direct, at Γ.", "Band gap in r²SCAN+rVV10 itself, by our DFT code in the ground state: 1.84 eV, indirect, from Γ to the zone-boundary point k = (0, 1, 0). Here k is in the reciprocal axes of the conventional cell."]}, "run_times": {"this_calculation": ["VASP, TASK ground state and band-edge search (12 atoms, 24 k-points): 4.4 min on 16 vCPUs (AMD EPYC)."]}}